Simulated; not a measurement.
{"defect": "a dangling bond on Ga, backed by three N", "passivant": "SH", "place": "0.6 Å into the GaN from interface 1, the Ga face, (0001), of GaN under Si₃N₄", "stack": "Si₃N₄ on the polar faces of GaN", "series": ["one dangling bond's passivants (at H159, a dangling bond on Ga, backed by three N) in a stack of Si₃N₄ on the polar faces of GaN, by the passivant", "SH on the dangling bonds in a stack of Si₃N₄ on the polar faces of GaN", "SH, at the dangling bond that H159 leaves in a stack of Si₃N₄ on the polar faces of Al₀.₂₅Ga₀.₇₅N, and in stacks of the same bonding, by the channel's share of Al"], "model": "The clean cell has 292 atoms and is 11.5 × 11.5 Å in the plane. It repeats 12 Å of GaN and 11 Å of amorphous Si₃N₄, with no vacuum. In the plane the GaN has r²SCAN's lattice constant (a = 3.184 Å). The film is one small network of about 3.0 g/cm³, which stands in for the glass. 10% of its atoms are H, which its band edges and permittivity leave out. Interface 1 has 13 Ga–N bonds to the film. Interface 2 has seven N–Si bonds to the film, with three threefold N atoms left unbonded to it. Both faces' bonding was chosen by counting electrons, to fill every bond and to offset the crystal's polarisation. In r²SCAN the highest filled level, which lies mostly on N in the film, is 0.4 eV over the channel's valence edge. The cell has one twofold N atom, five fourfold N atoms and one fivefold Si atom. The cell is one of 48 networks that were annealed by switching bonds under a model of springs, with 21 H atoms on chosen sorts of site. The learned potential PET-MAD relaxed the lowest, and r²SCAN chose among eight for a low energy, a clean gap, a small field in the channel and a usual density. The cell was aged until 47 anneals and pushes with PET-MAD proposed nothing that r²SCAN put 0.01 eV lower. r²SCAN then relaxed its atoms and its period. A real interface has many local structures, and this is only one.", "method": "Plane-wave PAW DFT in our DFT code, with waves that fade out about a cutoff of 510 eV and end at 561, the one k-point (¼, ¼, ¼) and 0.01 eV of Gaussian smearing. The meta-GGA r²SCAN and the screened hybrid HSE06 each relaxed all the atoms, at a fixed lattice. The learned potential PET-MAD, which knows no charge, relaxed 12 starts of the bare defect and 50 with the passivant, and proposed their forms. Rough neutral single points, and then the relaxed states' orbitals, suggested which charges could be stable with the Fermi level between about 0.0 and 4.8 eV on HSE06's scale below. No charge past ±4 was tried, nor past ±2 in a cell that differs from the clean one only by an O atom or an added H. r²SCAN relaxed the likeliest forms, and any that were built by rule, with the charge +1, 0 or −1 when bare and +2, +1 or 0 with the passivant. In each charge that the passivated one held, it also relaxed any new form among the lowest two that another learned potential found from those forms and 32 or more distortions. For the passivated defect that search had two rounds, whose starts and forms are counted together, repeats included. The second had more and other distortions, and handed up to twice as many forms to r²SCAN. HSE06 relaxed the lowest of them, and further starts. Each charge's lowest state was then solved again with a free spin and a search for lower electronic states. A charge counts only if it stays at the defect, and its periodic images are removed by this study's own solution of Komsa and Pasquarello's model for layered dielectrics. The single points are only of the charges that HSE06 holds. So small a cell can't show a shallow level. A layer's band edges are calculated apart, in the same functional on a k-mesh, and lined up by the potential at its inner atoms. They are the bulk material's, and lack a thin layer's confinement, though a monolayer's are those of the lone sheet. A crystal's have r²SCAN's shift from spin–orbit coupling, which nothing else has, and a glass's lie in the tails of its bands. No energy has vibrations or temperature.", "known_errors": "Against 10 measured activation energies of H₂'s reaction with dangling bonds and of the H's loss, with zero-point terms, HSE06 was 0.35 eV off on average (16% of their size). That missed our marks, but beat predicting no change between like cases. The others' mean misses were: HISS 0.36 eV (17%), r²SCAN 0.39 eV (18%). At the Si and Ge of a channel, its barriers counted from H₂ in the gas were on average 0.33 eV too low (21%), and its energies to free an H atom 0.48 eV too high (18%). Some of the measured barriers count from H₂ dissolved in the oxide, which could move that first error by 0.1 eV (6%) either way. Those are all in Si, SiGe, SiC or SiO₂, and no other material's, passivant's or step's energy was checked. r²SCAN's anharmonic X–H stretches were on average 2.6% from 12 measured ones, some of them on free surfaces. That failed our check, as it did no better between like cases than predicting no change. Against 10 measured levels of dangling bonds at Si and SiC under SiO₂, HSE06 was 0.58 eV off on average (28% of the gap). That failed our check, as it did no better between like cases than predicting no change. On Si its +1/0 levels were on average 0.31 eV too low (28%), and its 0/−1 levels 0.13 eV too high (12%). On SiC those of a C adatom over a second-layer C, which may not be the measured centre, were 2.01 eV too high (62%). On the hollow site, which was tried afterwards, its +1/0 level was 0.43 eV too low (13%), and its 0/−1 level 0.92 eV too high (28%). Against 46 measured levels of main-group defects in bulk crystals, placed in the middle of such stacks' channels, HSE06 gave a value for 43, and was 0.13 eV off on average (7% of the gap). That missed our marks, but beat predicting no change between like cases. Against 24 measured levels of transition metals placed likewise, HSE06 was 0.18 eV off on average (13% of the gap). That passed our check. Against 9 measured levels in insulators, which are less surely assigned, HSE06 gave a value for 7, and was 0.54 eV off on average (8% of the insulator's calculated gap), mostly too low. That missed our marks, but beat predicting no change between like cases. Against 36 measured valence offsets at insulators, HSE06 was 0.73 eV off on average (36% of their size), mostly too low. That missed our marks, but beat predicting no change between like cases. HSE06's isotropic hyperfine couplings were a median of 22% from 9 measured ones. That missed our marks, but beat predicting no change between like cases. This stack's HSE06 barrier for holes from amorphous Si₃N₄ into GaN, at its (0001) face, is 0.10 eV (23%) over the median of 4 laboratories' measurements, which span 1.6 eV. This stack's HSE06 barrier for holes from GaN into amorphous Si₃N₄, at its (000-1) face, is 0.51 eV (11% of the latter layer's calculated gap) under the median of 2 laboratories' measurements. At the nitride's K centre (a dangling bond on Si with three N behind it), HSE06 had the neutral's spin on that Si, as measured, at 6 of 6 sites, and the measured negative U at 2 of 6 sites (with no value at 1). The mean of its two levels was 1.22 eV too low (27% of the gap). This is no independent check. A 4×4 k-mesh moved r²SCAN's formation energies of seven defects by up to 0.03 eV (about 1%) in a stack on Si that is 12 Å wide, and a Si vacancy's by 0.18 eV (about 5%) in one of 11 Å. The search for forms had one round unless the method says two, and it can miss a lower one, above all in a glass. After one round, a harder search put some charge over 0.1 eV lower in r²SCAN in 18 of 70 random defects, by 0.55 eV on average (19% of those formation energies) and up to 1.3. After two, a third round did so in 8 of 50 others, by 0.47 eV on average (23% of those formation energies) and up to 1.0. A state with fewer than two unpaired electrons had our DFT code's light search for lower electronic states, and its standard one lowered none of 180 such states. In 139 defects, VASP's r²SCAN levels on the same structures differed by 0.02 eV on average (0.8% of the first layer's HSE06 gap). In 73 cases drawn at random, a wider search from another seed found a passivated form over 0.1 eV lower in r²SCAN for 21, by up to 3.44 eV (74% of its binding energy). In 69 cases, VASP's r²SCAN binding energy on the same structures differed by 0.03 eV on average (0.5%).", "notes": ["The stack was built round an H atom at this site, so a larger passivant may have less room than one that was there as the insulator grew.", "In each charge the search preferred forms in which the passivant stays as a cap on that atom. One with other bonds can be lower.", "In HSE06 the passivant isn't only a cap, as it also bonds to other atoms: in charge +2, N291. Such a charge's energies aren't those of one bond.", "In HSE06 the valence band of amorphous Si₃N₄ reaches into the gap of GaN, to 0.53 eV, so a level or a Fermi level under that lies in that band.", "With the passivant: In r²SCAN charge +2 lies 0.21 eV lower, by its relaxation alone, once the defect has moved to a site nearby, which isn't counted here.", "With the passivant: In r²SCAN charge +1 lies 0.41 eV lower, by its relaxation alone, once the defect has moved to a site nearby, which isn't counted here.", "With the passivant: The defect may have further levels in its own layer's wider gap, since a charge whose orbital lies in the bands of GaN can't be kept on it here.", "With the passivant: A level within about 1 eV of an edge of amorphous Si₃N₄ may be that of a carrier which the glass traps by itself, beside the defect.", "With the passivant: In charge +2 it lies 0.5 Å into the amorphous Si₃N₄ from interface 1, the Ga face, (0001), of GaN under Si₃N₄."], "conventions": "Edges, levels and orbitals count from each functional's own valence edge of GaN, where that layer comes nearest to the bare defect. A built-in field makes that edge vary with depth, which moves any energy that changes the charge. A binding energy is what it takes to remove the passivant, and a reaction energy is negative where passivation gives energy off. A solid element has its r²SCAN structure, a dense k-mesh, and no spin unless it's Cr, Mn, Fe, Co or Ni. An energy at an edge or at mid-gap has the Fermi level there in GaN, and each defect in its lowest held charge. Atoms keep their numbers in the clean stack, added ones follow those, and z runs across the layers. Each near atom is at its periodic image nearest the defect, so a bond may cross the cell's edge. An IAO charge is an atom's charge in our DFT code's intrinsic atomic orbitals.", "band_edges_eV": {"HSE06": {"GaN": {"valence": 0.0, "conduction": 3.21}, "amorphous Si₃N₄": {"valence": 0.53, "conduction": 4.98}}, "HISS": {"GaN": {"valence": 0.0, "conduction": 4.06}, "amorphous Si₃N₄": {"valence": 0.43, "conduction": 5.71}}, "TASK": {"GaN": {"valence": 0.0, "conduction": 3.11}, "amorphous Si₃N₄": {"valence": 0.61, "conduction": 5.12}}, "r²SCAN": {"GaN": {"valence": 0.0, "conduction": 2.36}, "amorphous Si₃N₄": {"valence": 0.59, "conduction": 4.15}}, "G₀W₀ from HSE06, in the bulk crystal, on HSE06's scale, with no like correction to the defect's levels": {"known_error": "G₀W₀'s edges aren't shown to be better than the hybrids'. It has no vertex terms or vibrations, its gap of Si is 1.41 eV, or 26% over the 1.12 measured at room temperature, and a start from r²SCAN made seven crystals' gaps 6 to 15% narrower.", "GaN": {"valence": -0.8, "conduction": 3.11}}}, "binding_energy_eV": {"against a free SH radical": {"with both in charge +1": {"HSE06": -0.41, "HISS": -0.43, "r²SCAN": -0.06}, "with both in charge 0": {"HSE06": 1.33, "HISS": 1.54, "r²SCAN": 1.37}, "at mid-gap": {"HSE06": 0.37, "HISS": 0.56, "r²SCAN": 0.68}, "at the conduction edge": {"HSE06": 1.23, "HISS": 1.14, "r²SCAN": 1.37}}}, "reaction_energy_at_mid-gap_eV": {"exchanging atoms with orthorhombic S₈ and H₂ molecules": {"HSE06": 0.97, "HISS": 0.67, "r²SCAN": 0.76}, "from H₂S, giving off 1/2 H₂": {"HSE06": 1.4, "HISS": 1.17, "r²SCAN": 1.04}}, "effect on the gap of GaN": {"bare, it has a deep level in the gap; with the passivant, it has a deep level in the gap": ["HSE06", "HISS", "TASK", "r²SCAN"]}, "lowest_held_charges_as_the_Fermi_level_rises_through_that_gap": {"bare": {"HSE06": ["+1", "0", "−1"], "HISS": ["+1", "0", "−1"], "TASK": ["+1", "0", "−1"], "r²SCAN": ["+1", "0"]}, "passivated": {"HSE06": ["+2", "0"], "HISS": ["+2", "0"], "TASK": ["+2", "+1", "0"], "r²SCAN": ["+2", "0"]}}, "charge_transition_levels_eV": {"bare": {"+1/0": {"HSE06": 2.56, "HISS": 3.01, "TASK": 2.06, "r²SCAN": 1.88}, "0/−1": {"HSE06": 3.11, "HISS": 3.66, "TASK": 2.82, "r²SCAN": 2.49}}, "passivated": {"+2/+1, which are never the lowest together in HSE06": {"HSE06": 1.23, "HISS": 1.51, "TASK": 0.38, "r²SCAN": 0.51}, "+2/0": {"HSE06": 1.02, "HISS": 1.27, "TASK": 0.39, "r²SCAN": 0.48}, "+1/0, which are never the lowest together in HSE06": {"HSE06": 0.82, "HISS": 1.04, "TASK": 0.39, "r²SCAN": 0.45}}}, "agreement_of_the_functionals": {"spread_of_the_binding_energy_at_mid-gap": "0.31 eV, or 84% of HSE06's binding energy", "all_give_the_reaction_with_the_elements_one_sign": true}, "bare_at_mid-gap_in_HSE06": [{"charge": "+1", "net_spin_moment_mu_B": 0, "atoms": [{"atom": "Ga136", "bonds_angstrom": {"N121": 1.879, "N129": 1.882, "N122": 1.885}, "bond_angles_degrees": [118.2, 118.5, 119.7], "iao_charge": 0.92, "iao_charge_in_the_clean_stack": 0.68}], "largest_move_of_a_host_atom_angstrom": {"within 5 Å": 0.4, "beyond": 0.06}, "localised_orbitals": [{"eV": 3.47, "spin": "both", "filling": 0.0, "share_on_the_near_atoms": 0.51, "largest_shares": {"Ga136": 0.16, "N121": 0.06, "H186": 0.06, "N129": 0.05}}], "included_correction_for_periodic_images_eV": 0.11}], "passivated_in_HSE06": [{"charge": "+2", "net_spin_moment_mu_B": 0, "atoms": [{"atom": "S293", "bonds_angstrom": {"H294": 1.397, "N291": 1.716, "Ga136": 2.648}, "bond_angles_degrees": [93.3, 101.8, 152.6], "iao_charge": 0.28}, {"atom": "H294", "bonds_angstrom": {"S293": 1.397}, "iao_charge": 0.14}, {"atom": "Ga136", "bonds_angstrom": {"N129": 1.879, "N122": 1.896, "N121": 1.919, "S293": 2.648}, "bond_angles_degrees": [70.1, 102.0, 117.6, 117.8, 118.4, 120.8], "iao_charge": 0.82, "iao_charge_in_the_clean_stack": 0.68}], "new_bonds_angstrom": {"Ga136–S293": 2.65, "H160–Si201": 1.69, "N291–S293": 1.72, "S293–H294": 1.4}, "largest_move_of_a_host_atom_angstrom": {"within 5 Å": 0.44, "beyond": 0.18}, "localised_orbitals": [{"eV": 3.1, "spin": "both", "filling": 0.0, "share_on_the_near_atoms": 0.74, "largest_shares": {"S293": 0.19, "Ga136": 0.11, "N291": 0.1, "N121": 0.07}}], "included_correction_for_periodic_images_eV": 0.38}, {"charge": "+1", "net_spin_moment_mu_B": 1, "atoms": [{"atom": "S293", "bonds_angstrom": {"H294": 1.356, "Ga136": 2.277}, "bond_angles_degrees": [88.3], "iao_charge": -0.07}, {"atom": "H294", "bonds_angstrom": {"S293": 1.356}, "iao_charge": 0.14}, {"atom": "Ga136", "bonds_angstrom": {"N122": 1.908, "N129": 1.912, "N121": 1.944, "S293": 2.277}, "bond_angles_degrees": [82.9, 99.1, 116.4, 116.8, 117.3, 117.4], "iao_charge": 0.76, "iao_charge_in_the_clean_stack": 0.68}, {"atom": "N291", "bonds_angstrom": {"Si229": 1.755, "Si203": 1.764, "Si194": 1.839}, "bond_angles_degrees": [88.7, 115.5, 132.8], "iao_charge": -0.92, "iao_charge_in_the_clean_stack": -1.12}], "new_bonds_angstrom": {"Ga136–S293": 2.28, "S293–H294": 1.36}, "largest_move_of_a_host_atom_angstrom": {"within 5 Å": 0.4, "beyond": 0.08}, "hirshfeld_spins": {"N291": 0.38, "S293": 0.26, "N121": 0.06}, "hyperfine_couplings_MHz": [{"atom": "S293", "isotope": "S-33", "isotropic": 60.6, "principal_values": [28.5, 29.4, 123.9]}, {"atom": "N291", "isotope": "N-14", "isotropic": 49.8, "principal_values": [25.8, 26.6, 97.0]}, {"atom": "Ga136", "isotope": "Ga-69", "isotropic": -46.2, "principal_values": [-70.9, -70.5, 2.9]}, {"atom": "H294", "isotope": "H-1", "isotropic": 6.7, "principal_values": [-2.9, 5.3, 17.7]}], "localised_orbitals": [{"eV": 1.52, "spin": "down", "filling": 0.0, "share_on_the_near_atoms": 0.81, "largest_shares": {"N291": 0.34, "S293": 0.23, "Ga136": 0.06, "N121": 0.05}}], "included_correction_for_periodic_images_eV": 0.09}, {"charge": "0", "net_spin_moment_mu_B": 0, "atoms": [{"atom": "S293", "bonds_angstrom": {"H294": 1.34, "Ga136": 2.178}, "bond_angles_degrees": [89.5], "iao_charge": -0.21}, {"atom": "H294", "bonds_angstrom": {"S293": 1.34}, "iao_charge": 0.14}, {"atom": "Ga136", "bonds_angstrom": {"N122": 1.926, "N129": 1.939, "N121": 1.952, "S293": 2.178}, "bond_angles_degrees": [88.9, 93.3, 115.9, 116.0, 118.3, 119.3], "iao_charge": 0.74, "iao_charge_in_the_clean_stack": 0.68}], "new_bonds_angstrom": {"Ga136–S293": 2.18, "S293–H294": 1.34}, "largest_move_of_a_host_atom_angstrom": {"within 5 Å": 0.41, "beyond": 0.08}, "included_correction_for_periodic_images_eV": 0.0, "near_atoms_angstrom": {"S293": [-0.49, -0.29, 0.64], "H294": [0.84, -0.19, 0.75], "Ga136": [-0.36, 0.48, -1.39], "N121": [1.04, -0.83, -1.76], "H186": [-0.3, 1.41, 1.69], "Ga142": [0.62, -2.55, -0.82], "N129": [-2.19, 0.02, -1.81], "H160": [2.79, -0.2, 0.54], "N122": [0.12, 2.33, -1.66], "Ga137": [2.76, -0.28, -1.05], "N291": [0.86, -0.51, 2.9], "Si229": [0.62, -2.16, 2.51], "N240": [1.3, -2.91, 1.19], "H156": [-2.45, -1.76, 1.67], "N155": [-3.18, -1.24, 1.14], "Si194": [-0.81, -0.46, 3.54], "N242": [-1.08, -2.08, 2.94], "Ga106": [1.02, -0.82, -3.68], "Ga114": [-2.15, -0.01, -3.73], "N91": [-0.33, 0.5, -4.27], "Ga107": [0.13, 2.32, -3.66]}}], "hydrogen's_vibrations_in_r²SCAN": {"charge": "0", "stretches_with_only_that_bond's_atoms_moving_per_cm": [{"bond": "S293–H294", "length_angstrom": 1.341, "with_H": {"harmonic": 2601, "anharmonic_fundamental": 2460}, "with_D": {"harmonic": 1868, "anharmonic_fundamental": 1796}}]}, "higher_forms_with_the_passivant": {"charge +2": {"r²SCAN": [{"eV_higher": 0.14, "net_spin_moment_mu_B": 0, "new_bonds_angstrom": {"Ga136–S293": 2.67, "H160–Si201": 1.76, "N291–S293": 1.74, "S293–H294": 1.35}}]}, "charge +1": {"r²SCAN": [{"eV_higher": 0.29, "net_spin_moment_mu_B": 1, "new_bonds_angstrom": {"Ga136–S293": 2.23, "S293–H294": 1.33}}]}, "charge 0": {"r²SCAN": [{"eV_higher": 0.41, "net_spin_moment_mu_B": 0, "new_bonds_angstrom": {"Ga136–S293": 2.17, "S293–H294": 1.35}}]}}, "run_times": ["r²SCAN relaxation in our DFT code, 5 runs (291 to 292 atoms): 60 to 221 s each on 16 vCPUs (AMD EPYC).", "search of the defect's forms with the learned potential PET-MAD, 3 runs (291 to 293 atoms): 193 to 813 s each on 16 vCPUs (AMD EPYC, Intel Xeon).", "r²SCAN single point with a search for lower states in our DFT code, 4 runs (291 to 292 atoms): 119 to 293 s each on 16 vCPUs (AMD EPYC).", "r²SCAN rough single points on the proposed forms in our DFT code, 5 runs (291 to 293 atoms): 40 to 264 s each on 16 vCPUs (AMD EPYC, AMD EPYC 9755, Intel Xeon, Intel Xeon 6975P-C).", "HSE06 relaxation in our DFT code (292 atoms): 520 s on 16 vCPUs (AMD EPYC).", "HSE06 single point with a search for lower states in our DFT code (292 atoms): 599 s on 32 vCPUs (AMD EPYC).", "HSE06 relaxation in our DFT code, 3 runs (291 atoms): 17 to 29 s each on one H200.", "HSE06 single point with a search for lower states in our DFT code, 3 runs (291 atoms): 39 to 56 s each on one H200.", "HISS single point with a search for lower states in our DFT code, 3 runs (291 atoms): 54 to 72 s each on one H200.", "HISS single point with a search for lower states in our DFT code (292 atoms): 620 s on 32 vCPUs (AMD EPYC).", "TASK single point with a search for lower states in our DFT code, 4 runs (291 to 292 atoms): 135 to 216 s each on 16 vCPUs (AMD EPYC).", "r²SCAN relaxation in our DFT code, 21 runs (292 to 293 atoms): 12 to 33 s each on one H100.", "relaxations with a learned potential, and not DFT, 6 runs (293 atoms): 4 to 18 s each on one shared H100.", "r²SCAN single point with a search for lower states in our DFT code, 4 runs (293 atoms): 12 to 15 s each on one H100.", "HSE06 relaxation in our DFT code, 4 runs (293 atoms): 19 to 37 s each on one H100.", "HSE06 single point with a search for lower states in our DFT code, 3 runs (293 atoms): 39 to 45 s each on one H100.", "HISS single point with a search for lower states in our DFT code, 3 runs (293 atoms): 55 to 57 s each on one H100.", "TASK single point with a search for lower states in our DFT code, 3 runs (293 atoms): 14 to 18 s each on one H100.", "r²SCAN displacements of hydrogen in our DFT code (293 atoms): 443 s on 16 vCPUs (AMD EPYC 9755)."]}